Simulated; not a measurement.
{"fragment": "SiHI2", "formula": "SiHI2", "covered_by": "Nb*, 26 in the cell, or 16.9 a nm²", "face": "NbSi₂(10-12)", "about": "Part of a network of reactions for the thermal atomic layer deposition of NbSi2 on itself. The slab was cut from the crystal at rev-vdW-DF2's lattice (a = 4.810, c = 6.607 Å), and is 7.6 Å thick, with its lowest 52% of atoms held and Si outermost. In rev-vdW-DF2 it had the lowest surface energy, by only 1 to 3%, of 24 endings of 6 low-index faces that aren't polar, each in its smallest cell, at chemical potentials midway between those of the film's equilibria with its two neighbouring solids. In rev-vdW-DF2's tests of this slab with Cl, CO and an adatom, a finer k-mesh than the energies' moved an energy of adsorption by up to 0.006 eV (0.5%), a wider cell (where the site was the same) by 0.01 eV (1.0%), and more held layers by 0.03 eV (2.5%), where the percentages are of those energies' mean size.", "method": "Plane-wave PAW DFT in our DFT code. rev-vdW-DF2 made the structures and vibrations, from starts that learned potentials proposed, and r²SCAN+rVV10, optB88-vdW and RPBE are single points on those structures. optB88-vdW is close kin to rev-vdW-DF2, so their agreement shows little. RPBE has no dispersion, so it binds large fragments too weakly, to the slab and to each other. A star marks what is adsorbed. Energies are electronic, with no zero-point energy unless they say so. PET-MAD ran with D3 dispersion. The slab is Nb27Si60, with its lowest 45 atoms held, in a cell of 1.53 nm² by 25 Å, with a dipole correction. Its k-mesh is 2×2 shifted for structures and 3×3 shifted for energies, which are extrapolated from a Gaussian smearing of 0.2 eV. Each energy had a search for lower electronic states. rev-vdW-DF2's also tested for a magnet, and the other methods have spin only where it found one. In a bond or a structure the slab's atoms are marked (s) and the layer's (l), and z is from the slab's highest atom under the layer alone. Atoms count as bonded within 1.22 times the sum of their covalent radii plus 0.1 Å, and hollows of different stacking aren't told apart. The layer serves as the surface. Its atoms stay near their places in the lowest arrangement found in which all touch the slab, and none of the slab's moves by over about 1.8 Å. Each energy is taken against that layer alone. Whatever the equation names is added to the whole layer. Whether such a layer would form, or last at a process's temperature, isn't tested here.", "the_layer_alone_in_rev-vdW-DF2": {"copies_by_their_bonds": {"Nb to 1 Si": 9, "Nb to 1 Nb and 2 Si": 4, "Nb to 2 Nb and 5 Si": 3, "Nb to 1 Nb and 3 Si": 3, "Nb to 3 Nb and 4 Si": 3, "Nb to 2 Nb and 3 Si": 2, "Nb to 1 Nb and 1 Si": 1, "Nb to 2 Nb and 4 Si": 1}, "contacts_of_bonding_length_between_copies": {"Nb–Nb": 82}, "it_rebuilds_the_face": "It moves atoms of the slab by up to about 1.8 Å."}, "known_errors": ["Against 9 binding energies of H, O and small molecules on Ru, Rh and Ir, derived from measurements, the mean absolute error was 0.33 eV (29% of the mean size) in rev-vdW-DF2, 0.49 (43%) in r²SCAN+rVV10, 0.33 (29%) in optB88-vdW and 0.29 (25%) in RPBE. In rev-vdW-DF2, all of them were too strong. RPBE's error is mostly that of NH₃ and two alkanes, which it binds too weakly or not at all. In rev-vdW-DF2, 7 differences between them of over 0.2 eV (0.61 on average) were 25% off, and 100% had the right sign. So rev-vdW-DF2 missed our pass mark (0.2 eV and 25%, with differences under 50% off and 85% right in sign). Trends between faces are barely tested. No measured case had a halogen, a precursor or a large ligand, or was on Mo or a compound.", "That check is of clean faces. Among spectators only two values were checked, water's binding among O on Ru and CO's barrier to burning among O on Rh (with 0.44 of a layer, against the measured 0.5), and the mean absolute error was 0.18 eV (20% of the mean size) in rev-vdW-DF2, 0.33 (37%) in r²SCAN+rVV10, 0.18 (21%) in optB88-vdW and 0.27 (30%) in RPBE. These are too few for a pass.", "A lower arrangement may exist. A fragment that is no step's reactant has seldom had such a start.", "Of 161 random states and tops on covered faces, a search twice as long from another seed found one lower by over 0.1 eV for 29 (18%), by 1.12 eV at most, and only a higher one for 25. It found one for 1 of the 2 that had none.", "In 14 random cases with no spin in the narrower cells, VASP's r²SCAN+rVV10 gave the saddles' heights over their two ends within 0.008 eV of this program's on average (1.0% of their mean size), and 0.04 eV at worst."], "search": "The learned potential PET-MAD relaxed 112 starts. Another learned potential relaxed the lowest again, with more starts. DFT relaxed 2 of the proposed structures.", "outcome": "No minimum was found in which it and the layer both stay whole. In rev-vdW-DF2 the lowest of the starts that broke gave H* + 2 I* + Si*.", "run_times": ["a search for a fragment's layers with the learned potential PET-MAD (117 atoms): 2,998 s on 16 vCPUs (AMD EPYC).", "anneals by molecular dynamics, and relaxations with a learned potential, and not DFT (113 atoms): 100 s on one shared H100.", "relaxations with a learned potential, and not DFT, 2 runs (113 to 117 atoms): 2 to 44 s each on one shared H100.", "rev-vdW-DF2 relaxation of a slab in our DFT code, 6 runs (113 to 117 atoms): 235 to 1,058 s each on 16 vCPUs (AMD EPYC, Intel Xeon).", "rev-vdW-DF2 single point on a slab in our DFT code, with a search for lower electronic states, 2 runs (113 atoms): 83 to 347 s each on 16 vCPUs (AMD EPYC, Intel Xeon).", "a search for a fragment's poses with the learned potential PET-MAD (117 atoms): 864 s on 16 vCPUs (AMD EPYC).", "r²SCAN+rVV10 single point on a slab in our DFT code, with a search for lower electronic states (113 atoms): 186 s on 16 vCPUs (AMD EPYC).", "optB88-vdW single point on a slab in our DFT code, with a search for lower electronic states (113 atoms): 61 s on 16 vCPUs (AMD EPYC).", "RPBE single point on a slab in our DFT code, with a search for lower electronic states (113 atoms): 59 s on 16 vCPUs (AMD EPYC)."]}